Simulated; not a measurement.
{"formula": "Sc3Au2Ga3", "space_group": "Cmcm", "property": "Mössbauer parameters", "of": {"nucleus": "197Au"}, "method": {"name": "r²SCAN", "program": "dft", "known_error": "Those of linear gold(I) were 11 to 38% too small, and those of square-planar gold(III) up to 1.9 mm/s off, most of all where the measured one is near zero."}, "notes": ["Spin–orbit coupling is left out, which can move the gradients at and beside Au. In our tests it moved some heavy elements' by next to nothing, and Bi's in Bi₂Se₃ by over half.", "The line was fitted to shifts from −1.47 to +2.45 mm/s, so one outside that range may be further off."], "values": {"sites": {"Au": {"isomer_shift_mm_per_s": null, "quadrupole_splitting_mm_per_s": 2.17, "Vzz_1e21_V_per_m2": 20.4, "asymmetry": 0.06, "Vzz_axis": "at 81° to its shortest bond (to Ga)"}}}, "structure": {"cell": {"a": 4.249, "b": 10.166, "c": 13.924}, "sites": [["Sc", "4c", 0, 0.1529, 0.25], ["Sc", "8f", 0, 0.4171, 0.1116], ["Au", "8f", 0, 0.2939, 0.6071], ["Ga", "4c", 0, 0.8702, 0.25], ["Ga", "8f", 0, 0.1119, 0.0368]], "relaxed_in": "r²SCAN", "starting_structure": "a guess, made by putting other elements into a known structure and scaling its cell"}, "ground_state": {"method": "r²SCAN", "program": "dft", "energy_above_hull_meV_per_atom": 15, "magnetic_order": "none"}, "notes_on_the_results": {"notes": ["The parameters are for atoms at rest. Velocities are for the γ ray of 77.3 keV. The splitting has the sign of eQVzz, for the ground level's tabulated quadrupole moment Q of +547 mb (Stone, IAEA, INDC(NDS)-0833, 2021).", "At Au the isomer shift comes out as +4.81 mm/s.", "By Löwdin's projections in the DFT code, Au's d orbitals hold 9.52 electrons, and dxy + dx²−y² − (dxz + dyz)/2 − dz² is −0.03, with z along the axis of Vzz. These counts move charge from anions to cations, so they compare only between sites with like neighbours, and to about 0.03 electron. A positive imbalance makes Vzz more positive, but uneven p orbitals, which aren't counted, often outweigh it.", "The isomer shift is against a source in Pt, from the density at the nucleus by a straight line that is fitted to the measured shifts of 12 sites. It misses those by nearly a fifth of their range, so the shift isn't given as a value."]}, "run_times": {"this_property": ["r²SCAN single point with electric field gradients (16 atoms, 768 k-points): 3.3 min on 4 vCPUs (Intel Xeon).", "r²SCAN single point with electric field gradients on a coarser k-mesh as a check (16 atoms, 324 k-points): 40 s on 4 vCPUs (Intel Xeon).", "r²SCAN single point (16 atoms, 324 k-points): 36 s on 16 vCPUs (Intel Xeon).", "Together these used 25 vCPU-minutes."]}}